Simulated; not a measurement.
{"formula": "Ca2MnIr4Si3", "space_group": "P-4m2", "property": "altermagnetism and spin splitting", "method": {"name": "r²SCAN", "program": "dft", "known_error": "Its classing of a given order agreed with a second analysis for all 137 antiferromagnets in our tests, so it is as sure as the calculated order and structure."}, "notes": ["In the calculated order, spins are opposed in all of the Mn–Mn pairs at 4.12 Å and in none at 5.82 Å. The real crystal's pattern can be another.", "The values leave out spin–orbit coupling.", "The remaining notes are on the crystal's structure and ground state.", "r²SCAN can give a metal moments that are too large, or that the real one lacks, and can choose the wrong order."], "values": {"is_altermagnet": false, "largest_spin_moment_within_a_sphere_μB": 3.52}, "structure": {"cell": {"a": 4.117, "c": 9.987}, "sites": [["Ca", "2g", 0, 0.5, 0.2515], ["Mn", "1a", 0, 0, 0], ["Ir", "1c", 0.5, 0.5, 0.5], ["Ir", "1d", 0, 0, 0.5], ["Ir", "2g", 0, 0.5, 0.865], ["Si", "1b", 0.5, 0.5, 0], ["Si", "2g", 0, 0.5, 0.6246]], "relaxed_in": "r²SCAN", "starting_structure": "a calculated one from the Alexandria database"}, "ground_state": {"method": "r²SCAN", "program": "dft", "energy_above_hull_meV_per_atom": 0, "magnetic_order": "antiferromagnetic"}, "notes_on_the_results": {"notes": ["It isn't an altermagnet, since a translation takes one spin's atoms to the other's, which makes the two spins' bands the same at every k-point. None of the orders that were searched is one."]}}